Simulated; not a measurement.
{"formula": "C5H5Cl2CuNO", "space_group": "P2_1/c", "property": "magnetic ground state among collinear orders", "method": {"name": "r²SCAN+rVV10", "program": "dft", "known_error": "On insulators without a U in our tests, it told rightly whether a magnet has a net moment or is an antiferromagnet in 124 of 135, missed measured ordered moments by 0.4 μB on average, and gave an order to 9 of 22 that really have none. Its competing phases and elements may have used any of our builds. Put on one zero, their energies agreed within 0.13 meV per atom in nine of ten, but about one magnetic run in fifty ended in another state."}, "notes": ["The moments are spins alone, and a site's is that within a sphere whose radius is about 0.4 of its atom's shortest bond.", "A label such as Cl1 counts that element's sites, in the structure's order.", "Without a U, the gap in r²SCAN+rVV10 of a compound with moments on an open d shell can be several times too narrow."], "caution": "Some of these results are doubtful; see the notes after them.", "values": {"magnetic_order": "antiferromagnetic", "kind_of_order_is_decided_in_this_method": true, "net_moment_μB_per_formula_unit": 0.0, "site_moments_μB": {"Cu": [0.57, -0.57], "Cl1": [0.08, -0.08], "Cl2": [0.09, -0.09]}, "list_of_orders": [{"order": "the ground state's order (spins opposed in all of the Cu–Cu pairs at 3.25 Å, none at 3.57 Å, none at 7.54 Å and all at 7.56 Å)", "energy_meV_per_magnetic_atom": -39}, {"order": "spins opposed in all of the Cu–Cu pairs at 3.25 Å, none at 3.57 Å, none at 7.54 Å and half at 7.56 Å", "energy_meV_per_magnetic_atom": -38}, {"order": "spins opposed in all of the Cu–Cu pairs at 3.25 Å, none at 3.57 Å, none at 7.54 Å and none at 7.56 Å", "energy_meV_per_magnetic_atom": -38}, {"order": "spins opposed in all of the Cu–Cu pairs at 3.25 Å, all at 3.57 Å, all at 7.54 Å and all at 7.56 Å", "energy_meV_per_magnetic_atom": -37}, {"order": "parallel spins", "energy_meV_per_magnetic_atom": 0}]}, "structure": {"cell": {"a": 5.843, "b": 13.492, "c": 9.562, "beta": 106.51}, "sites": [["N", "4e", 0.0755, 0.1808, 0.4633], ["H", "4e", 0.0836, 0.5899, 0.4818], ["H", "4e", 0.1534, 0.7339, 0.9245], ["H", "4e", 0.208, 0.0543, 0.8731], ["H", "4e", 0.2926, 0.13, 0.3427], ["H", "4e", 0.3989, 0.1979, 0.7843], ["Cu", "4e", 0.2758, 0.5211, 0.0907], ["C", "4e", 0.0085, 0.1484, 0.9788], ["C", "4e", 0.0348, 0.7554, 0.9879], ["C", "4e", 0.1675, 0.1296, 0.8979], ["C", "4e", 0.2232, 0.1958, 0.3805], ["C", "4e", 0.2751, 0.2087, 0.8485], ["O", "4e", 0.0323, 0.0873, 0.4967], ["Cl", "4e", 0.3701, 0.618, 0.2862], ["Cl", "4e", 0.3978, 0.5729, 0.8541]], "relaxed_in": "r²SCAN+rVV10", "starting_structure": "a measured one from the Crystallography Open Database"}, "ground_state": {"method": "r²SCAN+rVV10", "program": "dft", "energy_above_hull_meV_per_atom": 332}, "notes_on_the_results": {"notes": ["By their coarse meshes of k-points, the list's energies can be several meV off.", "Spins are opposed in all of the Cu–Cu pairs at 3.25 Å and in none at 3.57 Å. The spins form alternating (102) layers, 3.1 Å apart.", "This is the lowest state found from 22 collinear starts. The list's distances and energies, per Cu, are from rougher runs with fewer k-points, on one structure close to the final one. With the two compared states relaxed and with the full k-points, this state lies 25 meV per Cu below parallel spins. The list leaves out further states, from −36 up."]}}